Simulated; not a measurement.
{"formula": "Na2Mg(CO3)2", "space_group": "R-3", "property": "the elastic constants, and the bulk, shear and Young's moduli", "method": {"name": "small strains, starting from the crystal as relaxed in RPBE", "program": "our DFT code", "run_in": "RPBE", "as_run": ["Our DFT code strained the relaxed crystal, in RPBE."], "by_quantity": ["bulk modulus: RPBE, Hill's mean"], "in_general": "The cell is strained slightly along each independent direction, its atoms are relaxed, and the elastic constants are read from the stresses, in the ground state's own method and magnetic order. The moduli are Hill's means for a dense polycrystal at 0 K. They say how a perfect crystal gives at first, and nothing of when it yields or breaks. Our DFT code, VASP or ABINIT gives the forces and stresses, and our own scripts fit the constants to them. Outside our DFT code they also relax the atoms, and they correct VASP's stress for its cutoff."}, "notes": ["Our DFT code strained the relaxed crystal, in RPBE."], "caution": "Some of these results are doubtful; see the notes after them.", "values": {"bulk_modulus_in_GPa": 48, "shear_modulus_in_GPa": 27, "Young's_modulus_in_GPa": 68}, "structure": {"cell": {"a": 5.063, "c": 17.171}, "sites": [["Na", "6c", 0, 0, 0.2051], ["Mg", "3a", 0, 0, 0], ["C", "6c", 0, 0, 0.4083], ["O", "18f", 0.0457, 0.4588, 0.2571]], "relaxed_in": "RPBE", "starting_structure": "a measured one from the Crystallography Open Database"}, "notes_on_the_results": {"notes": ["Elastic constants in GPa (atoms relaxed under strains of about 1%, x along a and y in the plane of a and b): C₁₁ = 140, C₁₂ = 36.2, C₁₃ = 11.0, C₃₃ = 68.0, C₄₄ = 12.6, C₁₄ = −9.5, C₁₅ = 2.7.", "A polycrystal, by Hill's mean: bulk modulus 47.7 GPa, shear modulus 27.1 GPa, Young's modulus 68.3 GPa, Poisson's ratio 0.26. The crystal is so anisotropic that the mean is only a rough guide, since Reuss's and Voigt's bounds put the shear modulus between 19.3 and 34.8 GPa."]}, "run_times": {"this_calculation": ["Our DFT code, RPBE relaxation in a fixed cell for the elastic constants, 4 runs (11 atoms, 196 k-points): from 6 s (5 steps) to 11 s (6 steps) on 16 vCPUs (AMD EPYC), summing to 38 s.", "Our DFT code, RPBE relaxation in a fixed cell for the elastic constants (11 atoms, 196 k-points, 4 steps): 10 s on 4 vCPUs (Intel Xeon).", "Together these used 11 vCPU-minutes."]}}